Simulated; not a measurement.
{"formula": "Pb5Zr4TiO15", "space_group": "Cm", "property": "surface energy and band edges", "of": {"face": "(1 1 -2)", "terminations": ["O, with PbO at 0.09 Å beneath it as cut", "O, with Zr at 0.23 Å, Pb at 0.37 Å, 2 O at 0.48 Å and O at 0.86 Å beneath it as cut"]}, "method": {"name": "r²SCAN on a slab", "program": "dft"}, "notes": ["The slab's two sides differ, so its energy and stress are their means, and any pair of numbers is in the order of the terminations.", "The slab is bare and stoichiometric. A learned potential (PET-OMat) chose its cut.", "The values leave out spin–orbit coupling.", "The remaining notes are on the crystal's structure and ground state.", "In a wide-gap oxide of Ti, V, Nb, Ta, Mo or W, the gap in r²SCAN is typically 0 to 15% below the measured edge of absorption, by our tests.", "With spin–orbit coupling a gap in r²SCAN is usually too narrow, so it needn't be nearer the real one than the gap without."], "caution": "Some of these results are doubtful; see the notes after them.", "values": {"mean_surface_energy_J_per_m2": null, "ionisation_energy_eV": null, "electron_affinity_eV": null}, "structure": {"cell": {"a": 5.959, "b": 5.865, "c": 20.567, "beta": 90.74}, "sites": [["Pb", "2a", 0, 0, 0], ["Pb", "2a", 0.0004, 0, 0.204], ["Pb", "2a", -0.0019, 0, 0.7963], ["Pb", "2a", -0.0017, 0, 0.408], ["Pb", "2a", 0.9945, 0, 0.5936], ["Zr", "2a", 0.4425, 0, 0.704], ["Zr", "2a", 0.4457, 0, 0.315], ["Zr", "2a", 0.4443, 0, 0.9077], ["Zr", "2a", 0.4455, 0, 0.1115], ["Ti", "2a", 0.468, 0, 0.5099], ["O", "2a", 0.3956, 0, 0.6049], ["O", "2a", 0.4003, 0, 0.0126], ["O", "2a", 0.4, 0, 0.421], ["O", "2a", 0.3993, 0, 0.8088], ["O", "2a", 0.402, 0, 0.2165], ["O", "4b", 0.1554, 0.2525, 0.5147], ["O", "4b", 0.1613, 0.2368, 0.7122], ["O", "4b", 0.1637, 0.2364, 0.1196], ["O", "4b", 0.1655, 0.2375, 0.3231], ["O", "4b", 0.1624, 0.2363, 0.9157]], "relaxed_in": "r²SCAN", "starting_structure": "a calculated one from the Materials Project", "slab": {"atoms": 125, "thickness_A": 19.4, "surface_cell": {"a": 4.18, "b": 22.13, "gamma": 89.9}}}, "ground_state": {"method": "r²SCAN", "program": "dft", "energy_above_hull_meV_per_atom": 34, "magnetic_order": "none"}, "notes_on_the_results": {"notes": ["As cut, the slab has an electric field inside, from a polar cut or from charge that passes between its sides, and it wasn't relaxed. Another termination of this face needn't have one. Such a field tilts a slab's levels, and makes its energy depend on its thickness. So its figures are unreliable, and none is given as a value.", "The cut breaks 6.5 Zr–O (2.03 to 2.19 Å), 5.4 Pb–O (2.40 to 2.43 Å) and 1.1 Ti–O (2.38 Å) bonds per nm², besides 10.8 Pb–O (2.80 to 3.05 Å) contacts, for the two new faces together."], "on_the_method": {"known_error": "None applies, since it gives no value."}}, "run_times": {"this_property": ["The learned potential PET-OMat, first guess at the structure, which DFT may not use (25 atoms): 12 s on 4 vCPUs (Intel Xeon).", "The learned potential PET-OMat, screening and relaxations of candidate slabs, 6 runs (at most 128 atoms): from 95 s (1 face) to 7.2 min (14 faces) on 16 vCPUs, summing to 18 min.", "r²SCAN single point, 29 runs: from 18 s (50 atoms, 32 k-points) to 11 min (125 atoms, 39 k-points, cell with vacuum) on 16 vCPUs (AMD EPYC), summing to 2.0 h.", "r²SCAN single point, 3 runs (25 atoms): from 27 s (50 k-points) to 37 s (35 k-points) on 4 vCPUs (AMD EPYC), summing to 1.7 min.", "r²SCAN single point, 3 runs (25 atoms, 30 k-points): 18 to 27 s each on 4 vCPUs, summing to 66 s.", "r²SCAN single point with band energies (25 atoms, 25 k-points, bands at 1 k-point): 18 s on 4 vCPUs (AMD EPYC).", "HSE06 single point with band energies (25 atoms, 25 k-points, bands at 4 k-points): 48 s on 16 vCPUs (AMD EPYC).", "Together these used 37 vCPU-hours.", "These runs were for 12 cuts of its faces together."]}}